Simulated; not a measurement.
{"formula": "ZnAlAsSe", "space_group": "R3m", "property": "infrared spectrum", "method": {"name": "r²SCAN, from the harmonic vibrations at Γ and the Born charges", "program": "dft", "known_error": "In our tests of r²SCAN on 200 measured infrared and Raman lines of 41 crystals, half of the frequencies were within 1.6% and nine in ten within 7%, soft ones worst, but no intensity was compared with a measurement."}, "notes": ["By symmetry, the optical modes are 3A1 + 3E, seen in both Raman and infrared spectra.", "The lines are at their harmonic, transverse frequencies. Stability away from Γ wasn't calculated. Intensities are areas, averaged over directions and for a mole of the formula as it's written. A relative one has the largest as 100. Brackets give the direction of the field that is absorbed. Only the main shares of the kinetic energy are given. A line with no motion named may still stretch bonds.", "The remaining notes are on the crystal's structure and ground state.", "The gap in r²SCAN is typically 20 to 30% too narrow, by our tests."], "structure": {"cell": {"a": 4.011, "c": 19.63}, "sites": [["Zn", "3a", 0, 0, 0], ["Al", "3a", 0, 0, 0.496], ["As", "3a", 0, 0, 0.1234], ["Se", "3a", 0, 0, 0.6205]], "relaxed_in": "r²SCAN", "starting_structure": "a calculated one, made by putting other elements into a structure from the Materials Project or the Crystallography Open Database and relaxing it with the learned potential PET-OMat"}, "values": {"infrared_active_lines": 6, "strongest_line_cm-1": 366, "its_intensity_km_per_mol": 505, "total_intensity_km_per_mol": 1088, "highest_polar_longitudinal_frequency_cm-1": 393, "lines": [{"frequency_cm-1": 66, "symmetry": "E (⊥ c)", "relative_intensity": 0, "raman_active": true, "kinetic_energy": "As 43%, Zn 24%, Se 17%"}, {"frequency_cm-1": 188, "symmetry": "E (⊥ c)", "relative_intensity": 39, "raman_active": true, "kinetic_energy": "Se 50%, Zn 49%"}, {"frequency_cm-1": 189, "symmetry": "A1 (∥ c)", "relative_intensity": 10, "raman_active": true, "kinetic_energy": "Se 56%, Zn 32%"}, {"frequency_cm-1": 235, "symmetry": "A1 (∥ c)", "relative_intensity": 11, "raman_active": true, "kinetic_energy": "As 55%, Zn 41%", "motion": "stretches Zn–As"}, {"frequency_cm-1": 348, "symmetry": "A1 (∥ c)", "relative_intensity": 54, "raman_active": true, "kinetic_energy": "Al 87%"}, {"frequency_cm-1": 366, "symmetry": "E (⊥ c)", "relative_intensity": 100, "raman_active": true, "kinetic_energy": "Al 74%, As 26%", "motion": "stretches Al–As"}]}, "ground_state": {"method": "r²SCAN", "program": "dft", "energy_above_hull_meV_per_atom": 1, "magnetic_order": "none"}, "notes_on_the_results": {"notes": ["The Born charges, as means over directions and each element's atoms, are 1.99 for Zn, 2.27 for Al, −2.05 for As and −2.22 for Se."]}, "run_times": {"this_property": ["r²SCAN DFPT Γ-point phonons, permittivity and Born charges with their ground state (4 atoms, 196 k-points, 256-point k-mesh for the field's response in a reduced basis): 4.5 min on 4 vCPUs (Intel Xeon)."]}}